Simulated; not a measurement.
{"formula": "Sc5RuAg4", "space_group": "P4/mmm", "property": "plasma frequency and Fermi velocity", "method": {"name": "r²SCAN", "program": "The DFT code and BoltzTraP2 26.3.1", "known_error": "In our tests on 28 metals, its plasma frequencies missed the measured ones by 13% in the median and were mostly too high, most of all in the magnets Fe and FeSn, at 1.7 and 2.6 times the measured."}, "notes": ["BoltzTraP2 interpolated the bands from 128 irreducible k-points. The sums over the Fermi surface are at 300 K, without spin–orbit coupling. The plasma frequency is Drude's, unscreened. All electrons are taken to have one mean free path λ, which isn't calculated. Correlations that make electrons heavier are left out."], "structure": {"cell": {"a": 3.312, "c": 17.437}, "sites": [["Sc", "1a", 0, 0, 0], ["Sc", "2g", 0, 0, 0.205], ["Sc", "2g", 0, 0, 0.4133], ["Ru", "1d", 0.5, 0.5, 0.5], ["Ag", "2h", 0.5, 0.5, 0.1014], ["Ag", "2h", 0.5, 0.5, 0.3079]], "relaxed_in": "r²SCAN", "starting_structure": "a calculated one from the Alexandria database"}, "values": {"plasma_frequency_eV": 4.29, "rms_fermi_velocity_1e5_m_per_s": 4.71, "resistivity_times_mean_free_path_1e-16_ohm_m2": 13.7, "lowest_plasma_frequency_eV": 4.29, "highest_plasma_frequency_eV": 4.3, "resistivity_times_mean_free_path_along_best_axis_1e-16_ohm_m2": 13.2, "resistivity_times_mean_free_path_along_worst_axis_1e-16_ohm_m2": 14.8}, "ground_state": {"method": "r²SCAN", "program": "dft", "energy_above_hull_meV_per_atom": 10, "magnetic_order": "none"}, "notes_on_the_results": {"notes": ["The plasma frequency is 4.29 eV in the ab plane and 4.30 along c, with a root mean square of 4.29. On their own k-mesh, these sums have 0.61 states per eV and atom at the Fermi level.", "The resistivity times λ is 13.2 × 10⁻¹⁶ Ω m² in the ab plane and 14.8 along c, with a harmonic mean of 13.7."]}, "run_times": {"this_property": ["r²SCAN single point with band energies (10 atoms, 288 k-points, bands at 56 k-points): 24 s on 4 vCPUs (AMD EPYC).", "r²SCAN single point with band energies, 2 runs (10 atoms, 288 k-points): 10 s (bands at 128 k-points) and 24 s (bands at 320 k-points) on 16 vCPUs (AMD EPYC).", "BoltzTraP2, band interpolation and Boltzmann transport, 2 runs (10 atoms, 8 bands): 7 s (56 irreducible k-points) and 8 s (128 irreducible k-points) on 4 vCPUs (AMD EPYC).", "Together these used 12 vCPU-minutes."]}}